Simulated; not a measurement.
{"formula": "Ba3V4O13", "space_group": "C2/c", "property": "relaxed structure and ground state", "method": {"name": "PBEsol", "program": "dft", "in_general": "The crystal is relaxed with density functional theory in a plane-wave PAW code, using PBEsol, a GGA functional, with spin. DFT starts from a learned potential's guess (PET-MAD or PET-OMat) where that lies near the starting structure, and from the starting structure too where the guess goes far. A few collinear magnetic orders are tried wherever a moment survives, and the relaxation keeps the starting symmetry unless such an order lowers it. All this is at 0 K, for perfectly ordered crystals, without zero-point energy, spin–orbit coupling, a Hubbard U or long-range dispersion forces."}, "structure": {"cell": {"a": 15.774, "b": 8.808, "c": 10.196, "beta": 110.36}, "sites": [["Ba", "4e", 0, 0.0951, 0.25], ["Ba", "8f", 0.2017, 0.1743, 0.6872], ["V", "8f", 0.0894, 0.1945, -0.0036], ["V", "8f", 0.11, 0.4724, 0.3622], ["O", "4e", 0, 0.4142, 0.25], ["O", "8f", 0.021, 0.1569, 0.5436], ["O", "8f", 0.1066, 0.3966, -0.0109], ["O", "8f", 0.1286, 0.0993, 0.8857], ["O", "8f", 0.1438, 0.1384, 0.1628], ["O", "8f", 0.1629, 0.3148, 0.4348], ["O", "8f", 0.1674, 0.4559, 0.769]], "relaxed_in": "PBEsol", "starting_structure": "a measured one from the Crystallography Open Database", "before_relaxation": {"space_group": "C2/c", "cell": {"a": 16.1, "b": 8.947, "c": 10.173, "beta": 114.39}, "sites": [["Ba", "4e", 0, 0.1186, 0.25], ["Ba", "8f", 0.2056, 0.1639, 0.6982], ["V", "8f", 0.092, 0.1864, 0.0027], ["V", "8f", 0.1147, 0.4885, 0.3688], ["O", "4e", 0, 0.437, 0.25], ["O", "8f", 0.0202, 0.1669, 0.5463], ["O", "8f", 0.1273, 0.3801, 0.0062], ["O", "8f", 0.1277, 0.0811, 0.9004], ["O", "8f", 0.1455, 0.1336, 0.1771], ["O", "8f", 0.1645, 0.3283, 0.4408], ["O", "8f", 0.1674, 0.4442, 0.7731]]}}, "values": {"volume_Å3_per_atom": 16.6, "density_g_per_cm3": 4.12, "formation_energy_eV_per_atom": -2.775, "band_gap_eV": 3.01, "least_direct_gap_eV": 3.07, "magnetic_order": "none"}, "measured": ["Measured at an unlisted temperature: a = 16.100 Å, b = 8.947 Å, c = 10.173 Å and β = 114.39° (Gatehouse et al., Journal of Solid State Chemistry 71, 390, 1987; COD 1529972). The relaxed volume is 0.5% smaller. In the measured cell, the relaxed fractional coordinates put the farthest atom 0.34 Å from its measured place."], "notes_on_the_results": {"notes": ["Relaxed Ba₃V₄O₁₃: space group C2/c, 40 atoms in the primitive cell, 16.60 Å³ per atom, 4.12 g/cm³", "Neighbours: Ba1 has 11 O at 2.65 to 3.25 Å. Ba2 has 8 O at 2.72 to 2.90 Å [2 more O at 3.67 to 3.76 Å]. V1 and V2 have 4 O at 1.65 to 1.81 Å [VO₄ tetrahedron, angles 106 to 113°]. O1 has 2 V at 1.79 Å (147° apart) and 1 Ba at 2.81 Å. O2 and O5 have 1 V at 1.68 to 1.69 Å and 3 Ba at 2.72 to 3.15 Å. O3 has 2 V at 1.75 and 1.81 Å (136° apart). O4 and O7 have 1 V at 1.65 to 1.69 Å and 2 Ba at 2.65 to 2.74 Å. O6 has 1 V at 1.66 Å and 3 Ba (1 at 2.73, 1 at 2.82 and 1 at 3.25 Å). The shortest V–V distance is 3.30 Å and Ba–V 3.43 Å.", "DFT ends in this structure both from the starting structure and from a learned potential's guess.", "Formation energy: −2.775 eV per atom, from bcc Ba (space group Im-3m), bcc V (space group Im-3m) and O₂ molecules.", "Magnetism: no moments survive from a start with parallel spins.", "Band gap (PBEsol): 3.01 eV, indirect, from the zone-boundary point k = (0, 0, 0.5) to the zone-boundary point k = (1, 0, 0). The least direct gap is 3.07 eV, at the zone-boundary point k = (0.5, 0.5, −0.5). Here k is in the reciprocal axes of the conventional cell."]}, "run_times": {"this_calculation": ["The learned potential PET-OMat, first guess at the structure, which DFT may not use (40 atoms): 14 s on 4 vCPUs (AMD EPYC).", "PBEsol single point, 3 runs (40 atoms): from 8 s (16 k-points, spin-polarised) to 16 s (60 k-points) on 16 vCPUs (AMD EPYC), summing to 35 s.", "PBEsol relaxation, 2 runs (40 atoms): 20 s (18 k-points, 9 steps) and 26 s (12 k-points, 8 steps) on 16 vCPUs.", "PBEsol single point with band energies, 3 runs (40 atoms, 18 k-points): from 9 s (bands at 11 k-points) to 19 s (bands at 38 k-points) on 16 vCPUs, summing to 41 s.", "Together these used 33 vCPU-minutes."]}}